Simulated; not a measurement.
{"property": "core-level binding energies and their shifts (XPS)", "surface": "α-cristobalite SiO₂(101) with 4.9 single silanols per nm²", "species": "What this step leaves on the surface.", "step": "Co-reactant's ligand exchange, on α-cristobalite SiO₂(101) with 4.9 single silanols per nm²: first HfCp(NMe₂)₃ binds at O–H and loses NMe₂ as HNMe₂; and in this step iPrOH replaces the grafted group's NMe₂ with OiPr, releasing HNMe₂", "equation": "O–Hf(C₅H₅)(NMe₂)₂* + iPrOH → O–Hf(C₅H₅)(NMe₂)(OiPr)* + HNMe₂", "notation": "A star marks what is bound to the surface. The atoms before a grafted atom count the surface's hydrogens that its ligands have taken, and it may be bonded to more. Cp is cyclopentadienyl and NMe₂ is dimethylamido.", "molecules": ["HfCp(NMe₂)₃, (cyclopentadienyl)tris(dimethylamido)hafnium", "iPrOH, isopropanol", "HNMe₂, dimethylamine"], "structure_from": "r²SCAN+rVV10 in our DFT code relaxed it, after a search with a learned potential. In that functional the step's energy is -0.87 eV, where a negative one is downhill. That doesn't show that the step occurs, and the product may have lower forms.", "series": ["Core levels after a step on α-cristobalite SiO₂(101) with 4.9 single silanols per nm²: first M(C₅H₅)(NMe₂)₃ binds at O–H and loses NMe₂ as HNMe₂; and in this step iPrOH replaces the grafted group's NMe₂ with OiPr, releasing HNMe₂, changing the central atom M", "Core levels after a step on α-cristobalite SiO₂(101) with 4.9 single silanols per nm²: first a precursor of Hf binds at O–H and loses NMe₂ as HNMe₂; and in this step iPrOH replaces the grafted group's NMe₂ with OiPr, releasing HNMe₂, changing the rest of the precursor", "Core levels after a step on α-cristobalite SiO₂(101) with 4.9 single silanols per nm²: first HfCp(NMe₂)₃ binds at O–H and loses NMe₂ as HNMe₂; and in this step HY replaces the grafted group's NMe₂ with Y, releasing HNMe₂, changing the molecule HY"], "slab": "The slab was cut from the bulk crystal, with two sheets of tetrahedra. Its lowest layers are held at the bulk's places, and their cut bonds are capped with H. Its top was annealed with the learned potential PET-MAD-S 1.6, and r²SCAN+rVV10 then chose among several forms. Here its cell has 65 O, 32 Si, 33 H, Hf, 10 C and N in all, on 1.63 nm², which makes 0.61 of the added species per nm².", "definition": "A binding energy is the energy that takes one electron out of that atom's core shell, with the other electrons relaxed and the nuclei held, as in the main line of an X-ray photoelectron spectrum (XPS). It counts from the clean face's vacuum level, with the substrate's own lines held where they are on the clean face, as spectra are aligned in practice. A measured spectrum counts from the sample's Fermi level, and so lies several eV lower, so it's the distances between the lines here, the substrate's included, that compare with one. A shift is this line less the other, so that a positive one is a higher binding energy. Its initial-state part is the change in the depth of the shell's Kohn–Sham level without a hole, and its final-state part is the rest, which is negative where the hole is better screened. Satellites, multiplets and vibrations are left out.", "method": "Plane-wave PAW DFT in VASP 6.6.1, in r²SCAN, HSE06 and PBEsol, all on that one structure, with a cutoff of 450 eV, real-space projectors, Gaussian smearing of 0.05 eV, the Γ point, and the Coulomb kernel cut off across the vacuum. The PAW files are O, Si_GW, H, Hf_sv_GW, C and N_GW. Each energy is the difference of two self-consistent total energies, with and without the hole (ΔSCF). The hole is spherical and has no spin, and the rest of the core is frozen. The runs have no spin. The electron leaves the slab. Our own classical correction turns the thin slab, with a hole in every cell, into a thick solid with one hole. It treats the hole as a charge in a layered dielectric (after Komsa and Pasquarello, Phys. Rev. Lett. 110, 095505, 2013), whose permittivity is the slab's own answer to a field in r²SCAN. With a hole the bands' fillings are held, with few or no empty bands, so VASP's warnings of too few bands and of their order are expected. The energy is minimised until a step gains under 3 meV, or for at most 16 steps (twice, if those still gain over 30), in PBEsol from the ground state's orbitals, and then in each other functional from the last one's. That aims at the state which grows out of the ground state, though where the hole pulls an empty level down, electrons can drift into it. Charges are Bader's, from critic2, and count the hole's own. They're only a rough guide to a shift, since a hole makes its atom's basin swell, and the border between two atoms of one element moves easily. So a species' gain of Bader electrons overstates what the hole draws from the slab, most of all where its atom is bonded to the surface. A bond here is a distance within about 0.4 Å of the sum of two covalent radii.", "scale": "The calculation gives only differences, so each functional is made to match one measured line of each element, which no shift depends on: Hf 4f7/2 at 14.2 eV from the Fermi level in hafnium (as given by the X-Ray Data Booklet), with HSE06 made to match r²SCAN on HfCl4 gas instead; O 1s at 539.9 eV in H2O gas (as given by Ozaki et al., 2016); N 1s at 405.52 eV in NH3 gas (as given by Jana and Herbert, 2023); C 1s at 290.84 eV in CH4 gas (as given by Wang and Chong, 2025); Si 2p3/2 at 107.1 eV in SiH4 gas (our estimate from the 107.3 eV that Ozaki et al., 2016 give for Si 2p, which we take for the doublet's centre). ", "known_errors": "Our lab check was on OH, water and small molecules on oxides, half of them on TiO₂. r²SCAN missed 14 measured shifts between two lines of one element in one sample by 0.30 eV on average, or 11% of their mean size (HSE06 by 0.31 eV and PBEsol by 0.29 eV), and by 1.1 at most, and had the right sign in 14 of the 14 of 0.2 eV or more. It missed 4 distances between lines of unlike elements by 0.34 eV on average, or 0.16% (HSE06 by 0.26 eV and PBEsol by 0.53 eV), and by 0.5 at most. That met our own marks. It had no case like this one, with such a species on this sort of substrate, so these values' errors may be larger. A transition metal's own line in a compound is less sure: r²SCAN missed 6 measured shifts of Ti, Cr, Fe and Co between gases by 0.45 eV on average, or 18% (HSE06 by 0.30 eV). The scale of Hf is set in a metallic crystal, and carries over to other materials less well. On such scales r²SCAN's binding energies of gases were off from measurements by -0.1 to +0.1 eV for Sn, -1.2 to -0.3 eV for Ti, -1.1 to -0.3 eV for Cr, +0.3 to +0.4 eV for Fe and +0.2 to +0.9 eV for Co (at most 0.3%), and no other element was tested. A distance between such a line and another element's has that error too, and shifts between like compounds should be surer. On the molecules by which we chose the PAW files, r²SCAN's shifts differed on average from those of all-electron PySCF, whose whole core relaxes, by 0.04 eV for Hf (2%; 3 molecules; 0.25 eV in the final-state part alone), 0.03 eV for O (2%; 8 molecules; 0.05 eV in the final-state part alone), 0.04 eV for N (1%; 8 molecules; 0.02 eV in the final-state part alone), 0.05 eV for C (1%; 10 molecules; 0.03 eV in the final-state part alone) and 0.18 eV for Si (7%; 6 molecules; 0.11 eV in the final-state part alone). In tests on a few insulators and semiconductors, a line moved by 0.03 eV on average and 0.16 at most with the holes twice as far apart, at the same coverage (21 holes, in PBEsol); by 0.03 eV on average and 0.10 at most with a thicker slab (9 holes, in PBEsol); by 0.01 eV on average and 0.08 at most with a finer k-mesh (15 holes, in PBEsol); by 0.03 eV on average and 0.13 at most with a cutoff of 600 eV and exact projectors (9 holes, in r²SCAN). Between our thin slabs of one compound, the distance of the substrate's own lines from each other varies by up to about 0.4 eV (0.7 in SrTiO₃). No shift of a surface species from a free molecule was checked against measurements, and such a one also has the error of the face's vacuum level. The lines are for this coverage, and include the field of the species in the other cells. In three PBEsol tests outside metals, a quarter of the coverage moved a line by 0.14 to 0.37 eV, or 14 to 27% of the species' change to the vacuum level. A line also depends on its structure: bonds 0.02 Å shorter moved one molecule's Hf 4f by 0.22 eV.", "substrate": {"about": "Its own lines are of a hole on one atom near the clean slab's middle, which is only 4 Å under its outermost atoms, moved by their initial-state shifts to the mean of that element's atoms there.", "binding_energy_eV": {"Si 2p3/2": {"r²SCAN": 108.64, "HSE06": 108.69, "PBEsol": 108.4}, "O 1s": {"r²SCAN": 537.97, "HSE06": 537.95, "PBEsol": 537.94}}, "electronic_permittivity_in_the_slab's_middle_in_r²SCAN": 2.2, "change_of_the_vacuum_level_from_the_clean_face's_in_r²SCAN_eV": -0.62}, "lines": [{"line": "Hf 4f7/2", "atom": "Hf1", "which_is": "Hf in C10H18HfNO, bonded to O, N and 5 C, and to O of the surface", "atoms_like_it_with_itself": 1, "bond_lengths_ang": {"O": [1.95], "N": [2.03], "C": [2.49, 2.5, 2.51, 2.54, 2.55], "surface O": [1.96]}, "height_over_the_clean_face's_outermost_heavy_atom_ang": 1.6, "binding_energy_eV": {"r²SCAN": 21.48, "HSE06": 21.44, "PBEsol": 21.17}, "shifts": [{"from": "free HfCp(NMe2)3's Hf bonded to 3 N and 5 C", "eV": {"r²SCAN": 1.04, "HSE06": 1.05, "PBEsol": 1.0}, "initial-state_part_in_r²SCAN_eV": 1.35, "final-state_part_in_r²SCAN_eV": -0.31}], "in_r²SCAN": {"bader_charge_without_and_with_the_hole_e": [2.4, 2.43], "species'_gain_of_bader_electrons_with_the_hole": 0.19, "correction_for_the_hole's_images_already_included_eV": 2.25}}, {"line": "O 1s", "atom": "O2", "which_is": "O in C10H18HfNO, bonded to C and Hf", "atoms_like_it_with_itself": 1, "bond_lengths_ang": {"C": [1.43], "Hf": [1.95]}, "hydrogen_bonds": ["accepted from O, 1.75 Å from the H"], "height_over_the_clean_face's_outermost_heavy_atom_ang": 1.7, "binding_energy_eV": {"r²SCAN": 536.87, "HSE06": 536.83, "PBEsol": 537.0}, "shifts": [{"from": "the substrate's own line", "eV": {"r²SCAN": -1.1, "HSE06": -1.12, "PBEsol": -0.94}, "initial-state_part_in_r²SCAN_eV": -0.26, "final-state_part_in_r²SCAN_eV": -0.84}, {"from": "free iPrOH's O bonded to H and C", "eV": {"r²SCAN": -1.62, "HSE06": -1.66, "PBEsol": -1.56}, "initial-state_part_in_r²SCAN_eV": 0.58, "final-state_part_in_r²SCAN_eV": -2.2}], "in_r²SCAN": {"bader_charge_without_and_with_the_hole_e": [-1.21, -0.71], "species'_gain_of_bader_electrons_with_the_hole": 0.13, "correction_for_the_hole's_images_already_included_eV": 2.25}}, {"line": "N 1s", "atom": "N3", "which_is": "N in C10H18HfNO, bonded to 2 C and Hf", "atoms_like_it_with_itself": 1, "bond_lengths_ang": {"C": [1.45, 1.45], "Hf": [2.03]}, "height_over_the_clean_face's_outermost_heavy_atom_ang": 2.0, "binding_energy_eV": {"r²SCAN": 403.18, "HSE06": 403.22, "PBEsol": 403.34}, "shifts": [{"from": "free HfCp(NMe2)3's N bonded to 2 C and Hf (the mean of 3 such atoms, at 402.88 eV in r²SCAN, which lie from 402.71 to 402.98)", "eV": {"r²SCAN": 0.3, "HSE06": 0.34, "PBEsol": 0.26}, "initial-state_part_in_r²SCAN_eV": 0.81, "final-state_part_in_r²SCAN_eV": -0.51}], "in_r²SCAN": {"bader_charge_without_and_with_the_hole_e": [-1.28, -1.2], "species'_gain_of_bader_electrons_with_the_hole": 0.1, "correction_for_the_hole's_images_already_included_eV": 2.26}}, {"line": "C 1s", "atom": "C4", "which_is": "C in C10H18HfNO, bonded to 3 H and N", "atoms_like_it_with_itself": 2, "bond_lengths_ang": {"H": [1.09, 1.1, 1.1], "N": [1.45]}, "height_over_the_clean_face's_outermost_heavy_atom_ang": 1.7, "binding_energy_eV": {"r²SCAN": 290.87, "HSE06": 290.89, "PBEsol": 290.81}, "shifts": [{"from": "free HfCp(NMe2)3's C bonded to 3 H and N", "eV": {"r²SCAN": 0.12, "HSE06": 0.12, "PBEsol": 0.08}, "initial-state_part_in_r²SCAN_eV": 0.68, "final-state_part_in_r²SCAN_eV": -0.56}], "in_r²SCAN": {"bader_charge_without_and_with_the_hole_e": [0.37, -0.74], "species'_gain_of_bader_electrons_with_the_hole": 0.07, "correction_for_the_hole's_images_already_included_eV": 2.24}}, {"line": "C 1s", "atom": "C5", "which_is": "C in C10H18HfNO, bonded to H, 2 C and Hf", "atoms_like_it_with_itself": 5, "bond_lengths_ang": {"H": [1.08], "C": [1.41, 1.42], "Hf": [2.55]}, "height_over_the_clean_face's_outermost_heavy_atom_ang": 2.8, "binding_energy_eV": {"r²SCAN": 290.21, "HSE06": 290.32, "PBEsol": 290.24}, "shifts": [{"from": "free HfCp(NMe2)3's C bonded to H, 2 C and Hf", "eV": {"r²SCAN": 0.28, "HSE06": 0.29, "PBEsol": 0.26}, "initial-state_part_in_r²SCAN_eV": 0.77, "final-state_part_in_r²SCAN_eV": -0.49}], "in_r²SCAN": {"bader_charge_without_and_with_the_hole_e": [-0.17, -1.28], "species'_gain_of_bader_electrons_with_the_hole": 0.09, "range_of_the_like_atoms'_initial-state_shifts_from_this_one_eV": [-0.09, 0.06], "correction_for_the_hole's_images_already_included_eV": 2.3}}, {"line": "C 1s", "atom": "C6", "which_is": "C in C10H18HfNO, bonded to H, O and 2 C", "atoms_like_it_with_itself": 1, "bond_lengths_ang": {"H": [1.1], "O": [1.43], "C": [1.52, 1.52]}, "height_over_the_clean_face's_outermost_heavy_atom_ang": 2.2, "binding_energy_eV": {"r²SCAN": 291.88, "HSE06": 291.94, "PBEsol": 291.89}, "shifts": [{"from": "free iPrOH's C bonded to H, O and 2 C", "eV": {"r²SCAN": -0.37, "HSE06": -0.36, "PBEsol": -0.42}, "initial-state_part_in_r²SCAN_eV": 0.68, "final-state_part_in_r²SCAN_eV": -1.05}], "in_r²SCAN": {"bader_charge_without_and_with_the_hole_e": [0.54, -0.55], "species'_gain_of_bader_electrons_with_the_hole": 0.08, "correction_for_the_hole's_images_already_included_eV": 2.28}}, {"line": "C 1s", "atom": "C7", "which_is": "C in C10H18HfNO, bonded to 3 H and C", "atoms_like_it_with_itself": 2, "bond_lengths_ang": {"H": [1.09, 1.09, 1.09], "C": [1.52]}, "height_over_the_clean_face's_outermost_heavy_atom_ang": 1.3, "binding_energy_eV": {"r²SCAN": 290.04, "HSE06": 290.05, "PBEsol": 290.01}, "shifts": [{"from": "free iPrOH's C bonded to 3 H and C (the mean of 2 such atoms, at 290.64 eV in r²SCAN, which lie from 290.56 to 290.73)", "eV": {"r²SCAN": -0.61, "HSE06": -0.61, "PBEsol": -0.66}, "initial-state_part_in_r²SCAN_eV": 0.4, "final-state_part_in_r²SCAN_eV": -1.01}], "in_r²SCAN": {"bader_charge_without_and_with_the_hole_e": [0.02, -1.12], "species'_gain_of_bader_electrons_with_the_hole": 0.06, "range_of_the_like_atoms'_initial-state_shifts_from_this_one_eV": [0.0, 0.25], "correction_for_the_hole's_images_already_included_eV": 2.21}}, {"line": "O 1s", "atom": "O8", "which_is": "surface O bonded to Si, and to Hf of the species", "atoms_like_it_with_itself": 1, "bond_lengths_ang": {"Si": [1.59], "species Hf": [1.96]}, "height_over_the_clean_face's_outermost_heavy_atom_ang": -0.4, "binding_energy_eV": {"r²SCAN": 536.5, "HSE06": 536.47, "PBEsol": 536.53}, "shifts": [{"from": "the substrate's own line", "eV": {"r²SCAN": -1.47, "HSE06": -1.48, "PBEsol": -1.41}, "initial-state_part_in_r²SCAN_eV": -0.77, "final-state_part_in_r²SCAN_eV": -0.7}], "in_r²SCAN": {"bader_charge_without_and_with_the_hole_e": [-1.48, -0.84], "correction_for_the_hole's_images_already_included_eV": 2.12}}], "agreement_of_the_functionals": {"shifts_whose_sign_they_agree_on": 8, "shifts_whose_sign_they_disagree_on": 0, "other_shifts_within_0.1_eV_of_zero_in_one_or_more": 1, "their_mean_span": "0.07 eV, or 10% of the shifts' mean size"}, "clean_face's_top_atoms'_binding_energies_in_r²SCAN_eV": ["O bonded to H and Si, 0.3 Å deep: 538.52", "O bonded to 2 Si, 1.3 Å deep: 538.13", "O bonded to 2 Si, 1.9 Å deep: 538.04", "O bonded to 2 Si, 2.9 Å deep: 537.98"], "structure": {"about": "In Å, with z along the outward normal. The atoms with lines are numbered, and the rest of the species and the slab's nearest atoms follow.", "cell_ang": [[12.857, 0.0, 0.0], [-2.052, 12.692, 0.0], [0.0, 0.0, 23.0]], "atoms": ["Hf1 0.00 0.00 0.00", "O2 1.08 1.61 0.17", "N3 -1.85 0.72 0.41", "C4 -3.00 -0.13 0.12", "C5 1.81 -1.30 1.24", "C6 2.30 2.18 0.67", "C7 2.77 3.29 -0.25", "O8 -0.15 -0.41 -1.91", "C 1.29 -2.17 0.26", "C 0.77 -1.02 2.16", "C -0.39 -1.73 1.75", "C -0.07 -2.43 0.57", "H 1.83 -2.57 -0.60", "H 2.81 -0.89 1.26", "H 0.84 -0.38 3.03", "H -1.35 -1.72 2.25", "H -0.73 -3.06 0.00", "C -2.18 1.80 1.32", "H -3.80 0.44 -0.37", "H -2.72 -0.94 -0.55", "H -3.42 -0.57 1.04", "H -2.51 1.42 2.30", "H -3.01 2.41 0.92", "H -1.32 2.45 1.47", "C 2.07 2.67 2.09", "H 3.00 3.08 2.50", "H 1.31 3.45 2.09", "H 1.74 1.86 2.73", "H 3.05 1.38 0.67", "H 2.06 4.13 -0.23", "H 3.74 3.66 0.08", "H 2.86 2.94 -1.28", "Si -0.20 -1.06 -3.36", "H 0.23 2.70 -0.90", "H 3.53 -1.13 -1.51", "H -2.66 2.57 -1.47", "O 3.80 -3.48 -1.90", "O 2.37 1.40 -3.30", "O 0.39 0.00 -4.44", "O 0.69 -2.42 -3.42", "O -1.70 -1.53 -3.77", "O 3.53 -0.16 -1.50", "O -3.55 2.71 -1.84", "O -0.41 3.21 -1.45", "O 1.23 4.79 -2.87", "O -4.18 -1.65 -2.88", "O 4.95 1.59 -2.88", "Si 3.71 0.56 -2.94", "O 3.74 4.94 -3.57", "H 4.71 -3.50 -1.55", "O -3.01 0.69 -3.47", "Si -3.16 -0.87 -3.87", "Si 1.19 1.41 -4.41", "O -0.46 -4.78 -2.88", "Si -3.81 2.08 -3.32", "Si -0.04 3.79 -2.90"]}, "run_times": ["the ground state of a slab in VASP, in PBEsol and then r²SCAN and then HSE06, with its answer to a field (142 atoms): 2,873 s on 16 vCPUs (AMD EPYC).", "a core hole of a slab in VASP, in PBEsol and then r²SCAN and then HSE06, 8 runs (142 atoms): 935 to 1,589 s each on 16 vCPUs (AMD EPYC, Intel Xeon)."]}